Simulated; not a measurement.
{"series": "The ions of FeCl(CO)ₙ, in the gas", "what_changes": "the number of CO ligands, n", "about": "These values are gathered from the members' own records, and the series may have further members that aren't given here. A pair of members is compared in the methods that have both. The methods disagree on it if two put it in opposite orders, each by more than any stated margin, and it's otherwise too close to tell if one is within that margin. Signs are counted likewise. A percentage is null where the mean size is within the margin. Agreement between methods doesn't show that they're right.", "quantities": [{"quantity": "the vertical ionisation energy, in eV", "methods_and_checks": ["Single points in PySCF, in a triple-zeta basis with diffuse functions (quadruple zeta for CCSD(T)), on ωB97X-D3(BJ) structures, with a shared spin–orbit shift and, unless the value is vertical, zero-point energy. A member may never have been made. The check that follows covers only the members that are marked as within it. On 24 measured vertical ionisation energies of transition metals' compounds (d⁰ and d¹⁰ halides and oxides, metallocenes and two carbonyls), ωB97M-V is off by a mean of 0.22 eV (2.3%), which passes the limit of 5% that was set beforehand, as do its trends."], "members": [{"member": "FeCl", "note": "The methods disagree on the spin of FeCl: the quartet is lower in ωB97M-V, by up to 0.14 eV. The relaxed FeCl is taken as the sextet in every method.", "ωB97M-V": 7.96, "PBE0-D3(BJ)": 8.11, "r²SCAN-D4": 8.14, "B2GP-PLYP-D3(BJ)": 8.11, "CCSD(T)": 8.16}, {"member": "FeCl(CO)", "note": "In B2GP-PLYP-D3(BJ), FeCl(CO)⁺ at the neutral's structure slid away from the electronic state that it started in. In the reference determinant of B2GP-PLYP-D3(BJ), FeCl(CO) is a mixture of spins (⟨S²⟩ is 4.22, against 3.75 for a pure quartet), which makes B2GP-PLYP-D3(BJ) less sure.", "ωB97M-V": 8.79, "PBE0-D3(BJ)": 8.8, "r²SCAN-D4": 8.94, "B2GP-PLYP-D3(BJ)": 8.58, "CCSD(T)": 8.79}, {"member": "FeCl(CO)2", "note": "The methods disagree on the spin of FeCl(CO)2: the doublet is lower in r²SCAN-D4 and B2GP-PLYP-D3(BJ), by up to 0.22 eV. The relaxed FeCl(CO)2 is taken as the quartet in every method. In the reference determinant of B2GP-PLYP-D3(BJ), FeCl(CO)2 is a mixture of spins (⟨S²⟩ is 4.12, against 3.75 for a pure quartet), which makes B2GP-PLYP-D3(BJ) less sure.", "ωB97M-V": 8.21, "PBE0-D3(BJ)": 8.3, "r²SCAN-D4": 8.5, "B2GP-PLYP-D3(BJ)": 8.15, "CCSD(T)": 8.1}, {"member": "FeCl(CO)3", "note": "The methods disagree on the spin of FeCl(CO)3: the quartet is lower in ωB97M-V, by up to 0.09 eV. The relaxed FeCl(CO)3 is taken as the doublet in every method.", "ωB97M-V": 8.44, "PBE0-D3(BJ)": 8.51, "r²SCAN-D4": 8.8, "B2GP-PLYP-D3(BJ)": 9.14, "CCSD(T)": 8.64}, {"member": "FeCl(CO)4", "ωB97M-V": 8.19, "PBE0-D3(BJ)": 8.44, "r²SCAN-D4": 8.49, "B2GP-PLYP-D3(BJ)": 9.08}], "agreement": {"margin": 0.05, "all methods": {"on_each_member's_sign": {"agree": 5, "disagree": 0}, "on_each_pair's_order": {"agree": 6, "disagree": 3, "too_close_to_tell": 1}}, "PBE0-D3(BJ) against ωB97M-V": {"on_each_member's_sign": {"agree": 5, "disagree": 0}, "on_each_pair's_order": {"agree": 9, "disagree": 0, "too_close_to_tell": 1}, "mean_difference": 0.114, "mean_absolute_difference_as_percent_of_the_mean_size": 1.4, "mean_absolute_difference_in_changes_between_members_as_percent_of_their_mean_size": 29.3}, "r²SCAN-D4 against ωB97M-V": {"on_each_member's_sign": {"agree": 5, "disagree": 0}, "on_each_pair's_order": {"agree": 9, "disagree": 0, "too_close_to_tell": 1}, "mean_difference": 0.256, "mean_absolute_difference_as_percent_of_the_mean_size": 3.1, "mean_absolute_difference_in_changes_between_members_as_percent_of_their_mean_size": 28.3}, "B2GP-PLYP-D3(BJ) against ωB97M-V": {"on_each_member's_sign": {"agree": 5, "disagree": 0}, "on_each_pair's_order": {"agree": 6, "disagree": 2, "too_close_to_tell": 2}, "mean_difference": 0.294, "mean_absolute_difference_as_percent_of_the_mean_size": 4.8, "mean_absolute_difference_in_changes_between_members_as_percent_of_their_mean_size": 155.0}, "CCSD(T) against ωB97M-V": {"on_each_member's_sign": {"agree": 4, "disagree": 0}, "on_each_pair's_order": {"agree": 5, "disagree": 1}, "mean_difference": 0.0725, "mean_absolute_difference_as_percent_of_the_mean_size": 1.5, "mean_absolute_difference_in_changes_between_members_as_percent_of_their_mean_size": 41.5}}}, {"quantity": "the adiabatic ionisation energy, in eV", "methods_and_checks": ["Single points in PySCF, in a triple-zeta basis with diffuse functions (quadruple zeta for CCSD(T)), on ωB97X-D3(BJ) structures, with a shared spin–orbit shift and, unless the value is vertical, zero-point energy. A member may never have been made. Each ion has the lowest form that any start reached. Other isomers weren't searched for, and may lie lower. The check that follows covers only the members that are marked as within it. On 23 measured adiabatic ionisation energies of transition metals' compounds (small oxides, carbonyls, Cp compounds and three monofluorides), ωB97M-V is off by a mean of 0.22 eV (2.9%), which passes the limit of 5% that was set beforehand, as do its trends."], "members": [{"member": "FeCl", "note": "The methods disagree on the spin of FeCl: the quartet is lower in ωB97M-V, by up to 0.14 eV. The relaxed FeCl is taken as the sextet in every method.", "ωB97M-V": 7.82, "PBE0-D3(BJ)": 7.97, "r²SCAN-D4": 7.98, "B2GP-PLYP-D3(BJ)": 7.99, "CCSD(T)": 8.01}, {"member": "FeCl(CO)", "note": "In the reference determinant of B2GP-PLYP-D3(BJ), FeCl(CO) is a mixture of spins (⟨S²⟩ is 4.22, against 3.75 for a pure quartet), which makes B2GP-PLYP-D3(BJ) less sure.", "ωB97M-V": 8.01, "PBE0-D3(BJ)": 8.21, "r²SCAN-D4": 8.58, "B2GP-PLYP-D3(BJ)": 7.85, "CCSD(T)": 8.1}, {"member": "FeCl(CO)2", "note": "The methods disagree on the spin of FeCl(CO)2: the doublet is lower in r²SCAN-D4 and B2GP-PLYP-D3(BJ), by up to 0.22 eV. The relaxed FeCl(CO)2 is taken as the quartet in every method. In the reference determinant of B2GP-PLYP-D3(BJ), FeCl(CO)2 is a mixture of spins (⟨S²⟩ is 4.12, against 3.75 for a pure quartet), which makes B2GP-PLYP-D3(BJ) less sure.", "ωB97M-V": 7.7, "PBE0-D3(BJ)": 7.87, "r²SCAN-D4": 8.26, "B2GP-PLYP-D3(BJ)": 7.69, "CCSD(T)": 7.7}, {"member": "FeCl(CO)3", "note": "The methods disagree on the spin of FeCl(CO)3: the quartet is lower in ωB97M-V, by up to 0.09 eV. The relaxed FeCl(CO)3 is taken as the doublet in every method. ωB97M-V is 0.38 eV from CCSD(T) for this value, so the main value is unsure. Its own record has more doubts.", "ωB97M-V": 7.4, "PBE0-D3(BJ)": 7.73, "r²SCAN-D4": 8.54, "B2GP-PLYP-D3(BJ)": 8.29, "CCSD(T)": 7.79}, {"member": "FeCl(CO)4", "note": "ωB97M-V lies 0.32 eV outside the other functionals' range for this value, so the main value is unsure. In smaller compounds of transition metals where it did so, CCSD(T) usually lay towards the others. The quintet of FeCl(CO)4⁺ lies too close to its singlet to be sure of its spin.", "ωB97M-V": 7.92, "PBE0-D3(BJ)": 8.24, "r²SCAN-D4": 8.4, "B2GP-PLYP-D3(BJ)": 8.94}], "agreement": {"margin": 0.05, "all methods": {"on_each_member's_sign": {"agree": 5, "disagree": 0}, "on_each_pair's_order": {"agree": 3, "disagree": 7}}, "PBE0-D3(BJ) against ωB97M-V": {"on_each_member's_sign": {"agree": 5, "disagree": 0}, "on_each_pair's_order": {"agree": 9, "disagree": 0, "too_close_to_tell": 1}, "mean_difference": 0.234, "mean_absolute_difference_as_percent_of_the_mean_size": 3.0, "mean_absolute_difference_in_changes_between_members_as_percent_of_their_mean_size": 35.4}, "r²SCAN-D4 against ωB97M-V": {"on_each_member's_sign": {"agree": 5, "disagree": 0}, "on_each_pair's_order": {"agree": 5, "disagree": 4, "too_close_to_tell": 1}, "mean_difference": 0.582, "mean_absolute_difference_as_percent_of_the_mean_size": 7.5, "mean_absolute_difference_in_changes_between_members_as_percent_of_their_mean_size": 142.4}, "B2GP-PLYP-D3(BJ) against ωB97M-V": {"on_each_member's_sign": {"agree": 5, "disagree": 0}, "on_each_pair's_order": {"agree": 5, "disagree": 5}, "mean_difference": 0.382, "mean_absolute_difference_as_percent_of_the_mean_size": 5.8, "mean_absolute_difference_in_changes_between_members_as_percent_of_their_mean_size": 226.4}, "CCSD(T) against ωB97M-V": {"on_each_member's_sign": {"agree": 4, "disagree": 0}, "on_each_pair's_order": {"agree": 5, "disagree": 1}, "mean_difference": 0.167, "mean_absolute_difference_as_percent_of_the_mean_size": 2.2, "mean_absolute_difference_in_changes_between_members_as_percent_of_their_mean_size": 65.1}}}, {"quantity": "the adiabatic electron affinity, in eV", "methods_and_checks": ["Single points in PySCF, in a triple-zeta basis with diffuse functions (quadruple zeta for CCSD(T)), on ωB97X-D3(BJ) structures, with a shared spin–orbit shift and, unless the value is vertical, zero-point energy. A member may never have been made. Each ion has the lowest form that any start reached. Other isomers weren't searched for, and may lie lower. The check that follows covers only the members that are marked as within it. On 36 measured adiabatic electron affinities of transition metals' compounds (mostly oxides and carbonyls, with only two halides), ωB97M-V is off by a mean of 0.20 eV (9.8%), which passes the limit of 12% that was set beforehand, as do its trends."], "members": [{"member": "FeCl", "note": "The methods disagree on the spin of FeCl: the quartet is lower in ωB97M-V, by up to 0.14 eV. The relaxed FeCl is taken as the sextet in every method.", "ωB97M-V": 1.76, "PBE0-D3(BJ)": 1.52, "r²SCAN-D4": 1.67, "B2GP-PLYP-D3(BJ)": 1.5, "CCSD(T)": 1.64}, {"member": "FeCl(CO)", "note": "In B2GP-PLYP-D3(BJ) the adiabatic affinity is above the vertical detachment energy, by up to 0.35 eV in electronic energy, which a method's own lowest structures and states couldn't give. These are single points on ωB97X-D3(BJ)'s, so at least one of the two values is poor there. In the reference determinant of B2GP-PLYP-D3(BJ), FeCl(CO) is a mixture of spins (⟨S²⟩ is 4.22, against 3.75 for a pure quartet), which makes B2GP-PLYP-D3(BJ) less sure. Its own record has more doubts.", "ωB97M-V": 1.42, "PBE0-D3(BJ)": 1.36, "r²SCAN-D4": 1.46, "B2GP-PLYP-D3(BJ)": 1.49, "CCSD(T)": 1.66}, {"member": "FeCl(CO)2", "note": "The methods disagree on the spin of FeCl(CO)2: the doublet is lower in r²SCAN-D4 and B2GP-PLYP-D3(BJ), by up to 0.22 eV. The relaxed FeCl(CO)2 is taken as the quartet in every method. ωB97M-V is 0.41 eV from CCSD(T) for this value, so the main value is unsure. Its own record has more doubts.", "ωB97M-V": 1.81, "PBE0-D3(BJ)": 2.05, "r²SCAN-D4": 2.53, "B2GP-PLYP-D3(BJ)": 1.92, "CCSD(T)": 2.22}, {"member": "FeCl(CO)3", "note": "The methods disagree on the spin of FeCl(CO)3: the quartet is lower in ωB97M-V, by up to 0.09 eV. The relaxed FeCl(CO)3 is taken as the doublet in every method. In the reference determinant of CCSD(T), FeCl(CO)3⁻ is a mixture of spins (⟨S²⟩ is 2.64, against 2.00 for a pure triplet), which makes CCSD(T) and B2GP-PLYP-D3(BJ) less sure.", "ωB97M-V": 2.5, "PBE0-D3(BJ)": 2.75, "r²SCAN-D4": 3.02, "B2GP-PLYP-D3(BJ)": 1.98, "CCSD(T)": 2.75}, {"member": "FeCl(CO)4", "note": "The double hybrid lies 0.98 eV outside the other functionals' range for this value. Either side may be wrong, as where one determinant describes a species badly.", "ωB97M-V": 2.27, "PBE0-D3(BJ)": 2.48, "r²SCAN-D4": 2.85, "B2GP-PLYP-D3(BJ)": 3.83}], "agreement": {"margin": 0.05, "all methods": {"on_each_member's_sign": {"agree": 5, "disagree": 0}, "on_each_pair's_order": {"agree": 7, "disagree": 1, "too_close_to_tell": 2}}, "PBE0-D3(BJ) against ωB97M-V": {"on_each_member's_sign": {"agree": 5, "disagree": 0}, "on_each_pair's_order": {"agree": 9, "disagree": 0, "too_close_to_tell": 1}, "mean_difference": 0.08, "mean_absolute_difference_as_percent_of_the_mean_size": 10.2, "mean_absolute_difference_in_changes_between_members_as_percent_of_their_mean_size": 47.9}, "r²SCAN-D4 against ωB97M-V": {"on_each_member's_sign": {"agree": 5, "disagree": 0}, "on_each_pair's_order": {"agree": 9, "disagree": 0, "too_close_to_tell": 1}, "mean_difference": 0.354, "mean_absolute_difference_as_percent_of_the_mean_size": 20.0, "mean_absolute_difference_in_changes_between_members_as_percent_of_their_mean_size": 80.9}, "B2GP-PLYP-D3(BJ) against ωB97M-V": {"on_each_member's_sign": {"agree": 5, "disagree": 0}, "on_each_pair's_order": {"agree": 7, "disagree": 1, "too_close_to_tell": 2}, "mean_difference": 0.192, "mean_absolute_difference_as_percent_of_the_mean_size": 25.8, "mean_absolute_difference_in_changes_between_members_as_percent_of_their_mean_size": 169.7}, "CCSD(T) against ωB97M-V": {"on_each_member's_sign": {"agree": 4, "disagree": 0}, "on_each_pair's_order": {"agree": 4, "disagree": 0, "too_close_to_tell": 2}, "mean_difference": 0.195, "mean_absolute_difference_as_percent_of_the_mean_size": 13.6, "mean_absolute_difference_in_changes_between_members_as_percent_of_their_mean_size": 48.6}}}, {"quantity": "the peak of the total cross section for ionisation by electrons, in Å²", "methods_and_checks": ["The binary-encounter-Bethe (BEB) model, on PySCF's Hartree–Fock orbitals with its threshold moved to DFT's ionisation energy, or on G₀W₀'s levels from ωB97X-D3(BJ). Both have core potentials beyond Ne. On 1 measured peak cross section of a transition metal's compound, BEB on Hartree–Fock's levels is off by 0.30 Å² (2.0%), but that is too few to judge."], "members": [{"member": "FeCl", "note": "The methods disagree on the spin of FeCl: the quartet is lower in ωB97M-V, by up to 0.14 eV. The relaxed FeCl is taken as the sextet in every method.", "BEB on Hartree–Fock's levels": 6.99, "BEB on G₀W₀'s levels": 7.49}, {"member": "FeCl(CO)", "note": "In the reference determinant of B2GP-PLYP-D3(BJ), FeCl(CO) is a mixture of spins (⟨S²⟩ is 4.22, against 3.75 for a pure quartet), which makes B2GP-PLYP-D3(BJ) less sure.", "BEB on Hartree–Fock's levels": 8.78, "BEB on G₀W₀'s levels": 10.2}, {"member": "FeCl(CO)2", "note": "The methods disagree on the spin of FeCl(CO)2: the doublet is lower in r²SCAN-D4 and B2GP-PLYP-D3(BJ), by up to 0.22 eV. The relaxed FeCl(CO)2 is taken as the quartet in every method. In the reference determinant of B2GP-PLYP-D3(BJ), FeCl(CO)2 is a mixture of spins (⟨S²⟩ is 4.12, against 3.75 for a pure quartet), which makes B2GP-PLYP-D3(BJ) less sure.", "BEB on Hartree–Fock's levels": 10.9, "BEB on G₀W₀'s levels": 13.2}, {"member": "FeCl(CO)3", "note": "The methods disagree on the spin of FeCl(CO)3: the quartet is lower in ωB97M-V, by up to 0.09 eV. The relaxed FeCl(CO)3 is taken as the doublet in every method.", "BEB on Hartree–Fock's levels": 13.5, "BEB on G₀W₀'s levels": 16.1}, {"member": "FeCl(CO)4", "BEB on Hartree–Fock's levels": 15.6, "BEB on G₀W₀'s levels": 18.7}], "agreement": {"BEB on G₀W₀'s levels against BEB on Hartree–Fock's levels": {"on_each_member's_sign": {"agree": 5, "disagree": 0}, "on_each_pair's_order": {"agree": 10, "disagree": 0}, "mean_difference": 1.98, "mean_absolute_difference_as_percent_of_the_mean_size": 17.8, "mean_absolute_difference_in_changes_between_members_as_percent_of_their_mean_size": 29.1}}}, {"quantity": "the mean static electronic polarisability, in Å³", "methods_and_checks": ["ωB97M-V without its VV10 term, in PySCF, with all electrons in x2c-TZVPPall and diffuse functions. The polarisability is the electronic part alone, from the dipole in small static fields. The check that follows covers only the members that are marked as within it. On 16 measured polarisabilities (of hydrides, halides, three metallocenes and OsO4), ωB97M-V is off by a mean of 0.31 Å³ (3.6%), which passes the limit of 6% that was set beforehand, as do its trends."], "members": [{"member": "FeCl", "note": "The methods disagree on the spin of FeCl: the quartet is lower in ωB97M-V, by up to 0.14 eV. The relaxed FeCl is taken as the sextet in every method.", "ωB97M-V": 8.48}, {"member": "FeCl(CO)", "note": "In the reference determinant of B2GP-PLYP-D3(BJ), FeCl(CO) is a mixture of spins (⟨S²⟩ is 4.22, against 3.75 for a pure quartet), which makes B2GP-PLYP-D3(BJ) less sure.", "ωB97M-V": 9.75}, {"member": "FeCl(CO)2", "note": "The methods disagree on the spin of FeCl(CO)2: the doublet is lower in r²SCAN-D4 and B2GP-PLYP-D3(BJ), by up to 0.22 eV. The relaxed FeCl(CO)2 is taken as the quartet in every method. In the reference determinant of B2GP-PLYP-D3(BJ), FeCl(CO)2 is a mixture of spins (⟨S²⟩ is 4.12, against 3.75 for a pure quartet), which makes B2GP-PLYP-D3(BJ) less sure.", "ωB97M-V": 11.7}, {"member": "FeCl(CO)3", "note": "The methods disagree on the spin of FeCl(CO)3: the quartet is lower in ωB97M-V, by up to 0.09 eV. The relaxed FeCl(CO)3 is taken as the doublet in every method.", "ωB97M-V": 13.2}, {"member": "FeCl(CO)4", "ωB97M-V": 15.1}]}]}